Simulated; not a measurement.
{"material": "amorphous SiO₂/largely crystalline HfO₂ with an oxide layer of 75% Ge and 25% Pa", "family": "dipole layers between amorphous silica and largely crystalline hafnia", "design": {"dopant": "Pa", "codopant": "Ge", "share": 75}, "added_cations_1e14_per_cm2": {"Ge": 5.44, "Pa": 1.81}, "method": "Learned potentials made this structure. NEP89 quenched the two films, and PET-MAD relaxed them, and then, with every mass set to 25 u, melted the middle of the stack at 5000 K, held it at 3200 K for 4.5 ps, cooled it to 1400 K in 9 ps and then to 100 K, and relaxed it. r²SCAN at 500 eV (PAW, Γ point, dipole correction) then relaxed it for up to 12 steps, towards 0.12 eV/Å. Atoms tagged 0 stayed where the potentials put them, and those tagged 2 moved as one body. The undoped stacks' and crystalline oxides' values were calculated beforehand in the DFT code, with the same PAW files. A threshold shift is the vacuum step of a blank, which is the same stack with a layer of HfO₂, less this stack's.", "check_against_measurements": "This method missed its check: for six elements, differences between mean shifts were 0.32 V off, where 0.25 was allowed and predicting no change gives 0.44. That supports a large change's direction, and not its size. The other quantities are unchecked. No measured shift was compared for Ge. No measured shift was compared for Pa.", "limits": "There is no silicon channel, gate metal or fixed charge, and the layer was put at the interface by hand. The potentials have no explicit long-range electrostatics. PET-MAD's energies favour large dipoles more than r²SCAN's do, so it probably exaggerates differences between layers. The slab's free faces can set its gap. The melt's height is fixed by an assumed volume for each oxide, which the added thickness mostly repeats.", "note": "This is one small glass. Its step scatters from glass to glass by 0.6 to 1.2 V, depending on the layer, so only the mean of many is a prediction. A state's shares are as the DFT code divides it among the atoms, and another division would give other shares.", "zero_of_the_shifts": "The blank only adds HfO₂ to HfO₂, which should shift nothing, yet its vacuum step lies 0.26 ± 0.05 V from that of the stack with no layer, for an unknown cause. So the zero of these shifts is unsure by about that much, and those from the blank were mostly more negative than the measured ones. This layer's mean shift is negative from the blank and positive from the stack with no layer, so the calculation doesn't show which way it moves a threshold.", "threshold_shift_of_all_cells_V": {"mean": -0.126, "standard_error": 0.066, "cells": 125, "mean_from_the_stack_with_no_layer": 0.135}, "r2SCAN": {"vacuum_step_hafnia_less_silica_eV": -1.009, "slab_gap_eV": 3.074, "highest_filled_state_shares": {"O": 0.94, "Si": 0.0, "Hf": 0.04, "Ge": 0.0, "Pa": 0.01}, "lowest_empty_state_shares": {"O": 0.1, "Si": 0.0, "Hf": 0.0, "Ge": 0.0, "Pa": 0.89}, "threshold_shift_V": 0.555, "largest_force_left_eV_per_angstrom": 0.043, "dopants": {"Ge": {"effective_coordination_number": 3.97, "oxygen_bond_angstrom": 1.748, "share_of_its_oxygens_on_Si": 0.3, "share_of_its_oxygens_on_Hf": 0.35}, "Pa": {"effective_coordination_number": 4.82, "oxygen_bond_angstrom": 2.131, "share_of_its_oxygens_on_Si": 0.22, "share_of_its_oxygens_on_Hf": 0.44}}, "Si_O_Si_bridges": 43, "oxygens_on_one_Si": 10, "O_O_bonds": 0}, "structure_from_the_learned_potentials": {"cell_angstrom": [10.5, 10.5, 30.0], "elements": "O O Si Si Si O O O Si O O Si O O Si O Si O Si Si O O O O O Si O Si O O O O Si O Si Si O O Si O O O O Si O O O O O O Si O O Si O O O O O O Si O Si O Si Si O O O Si Si O O O O O O O Hf O O Hf O Hf O Hf Hf O Hf O Hf Hf O O Hf O O O Hf O O O O O O Hf O O Hf O O Hf O O Hf O Hf O Hf O Hf Hf Hf O Hf O Hf O O O Hf O O O O O O O O O Hf O O Hf O Ge O Ge Ge Ge O Ge O Ge O O O O O O O O O Pa O O O Pa O", "tags": "1110001110011001101110100001111000000010001001111010111100111110101110002211112111212211122112112221222112211121111121111221221112121211221111121111111111111111111111111", "positions_angstrom": [[5.905, 9.408, 11.059], [9.384, 0.712, 10.978], [0.806, 5.715, 11.295], [5.177, 0.056, 7.146], [10.236, 8.836, 7.531], [8.065, 0.122, 8.845], [2.502, 3.042, 12.988], [3.829, 0.492, 10.553], [7.679, 1.339, 14.313], [1.141, 4.42, 7.925], [4.697, 5.555, 5.965], [1.273, 2.802, 11.954], [5.368, 3.322, 12.521], [2.021, 5.082, 5.56], [1.091, 3.98, 6.359], [2.221, 5.918, 12.021], [5.804, 9.643, 14.702], [6.965, 6.523, 7.108], [9.036, 9.958, 9.995], [4.601, 4.258, 9.547], [0.998, 6.17, 9.739], [5.476, 10.496, 8.708], [7.809, 6.399, 9.54], [4.266, 1.364, 6.746], [8.49, 2.088, 7.116], [3.159, 6.142, 6.091], [2.283, 10.496, 5.775], [5.444, 0.274, 10.318], [0.462, 4.143, 11.545], [1.801, 2.173, 10.569], [5.404, 5.139, 10.639], [9.384, 10.019, 6.735], [2.674, 8.983, 6.289], [4.204, 9.258, 6.866], [2.622, 1.268, 6.759], [8.585, 3.684, 6.772], [8.774, 4.814, 7.952], [2.877, 6.382, 7.678], [2.988, 1.577, 9.677], [6.706, 0.15, 6.539], [2.934, 7.616, 5.407], [1.292, 8.655, 7.12], [0.176, 9.498, 12.373], [8.154, 0.487, 7.267], [1.854, 2.555, 6.18], [8.506, 8.798, 11.047], [3.123, 4.832, 9.722], [7.718, 2.49, 13.154], [6.36, 1.552, 10.898], [9.471, 7.399, 7.339], [6.783, 2.833, 11.874], [7.084, 4.106, 6.181], [6.867, 6.828, 11.821], [9.942, 0.457, 12.505], [7.564, 4.116, 11.153], [6.148, 8.564, 13.55], [10.009, 3.853, 5.926], [5.543, 4.683, 8.329], [6.223, 0.614, 14.139], [10.105, 6.592, 11.885], [6.979, 5.612, 10.728], [4.243, 5.596, 13.755], [3.401, 6.62, 12.808], [2.164, 1.002, 8.318], [5.854, 8.102, 12.034], [2.068, 5.464, 8.741], [0.384, 1.729, 12.788], [4.202, 2.678, 9.392], [7.778, 1.786, 15.899], [8.352, 6.4, 7.971], [6.032, 5.204, 6.855], [10.206, 9.215, 9.112], [9.37, 3.351, 22.949], [1.865, 10.211, 22.33], [4.535, 1.348, 20.878], [0.038, 1.278, 16.659], [9.387, 6.684, 19.364], [2.684, 7.591, 13.883], [3.307, 8.612, 22.778], [6.551, 9.448, 16.108], [4.511, 3.724, 20.118], [8.989, 8.756, 18.952], [9.949, 8.695, 24.593], [5.836, 3.816, 21.63], [1.895, 1.616, 24.255], [3.076, 1.575, 22.592], [5.885, 9.904, 17.923], [5.002, 5.767, 21.764], [6.102, 3.186, 16.907], [4.124, 3.393, 22.744], [8.682, 1.432, 22.744], [0.672, 0.226, 20.636], [5.086, 1.239, 17.857], [6.806, 4.767, 23.489], [5.864, 0.07, 21.715], [6.963, 7.879, 18.501], [9.761, 7.045, 22.708], [7.208, 7.758, 24.52], [5.932, 6.631, 23.568], [3.136, 8.244, 20.825], [9.876, 10.186, 22.453], [1.5, 3.567, 22.455], [1.976, 8.663, 24.408], [6.873, 1.993, 21.907], [6.377, 4.192, 15.196], [0.622, 6.938, 24.168], [1.719, 6.827, 22.47], [7.932, 8.837, 20.815], [6.162, 7.605, 20.575], [2.253, 5.143, 20.72], [1.888, 5.042, 24.478], [3.682, 2.028, 19.158], [4.192, 8.634, 17.825], [1.822, 9.219, 17.014], [8.96, 1.498, 17.826], [2.4, 0.2, 19.185], [8.715, 5.255, 22.709], [2.949, 5.726, 16.884], [0.798, 3.408, 20.467], [0.494, 8.677, 20.084], [0.676, 6.682, 20.58], [3.019, 5.188, 22.769], [0.507, 3.4, 24.149], [2.382, 0.992, 15.266], [8.378, 8.554, 23.115], [9.891, 1.434, 24.436], [2.56, 8.761, 18.98], [10.089, 4.975, 21.014], [5.55, 9.508, 20.008], [7.375, 10.348, 23.113], [3.462, 5.106, 18.971], [9.912, 5.225, 24.49], [10.022, 1.808, 21.151], [5.392, 8.403, 22.331], [7.517, 4.611, 20.775], [2.065, 3.482, 18.761], [3.937, 6.778, 23.83], [4.303, 0.036, 23.016], [0.404, 9.551, 14.896], [5.011, 6.447, 19.117], [8.532, 4.696, 19.005], [2.076, 1.85, 20.816], [7.522, 2.879, 18.318], [0.683, 10.284, 24.042], [7.4, 6.872, 22.114], [1.13, 0.084, 16.078], [1.768, 6.692, 18.833], [9.53, 8.15, 12.362], [10.019, 8.134, 15.425], [5.082, 4.095, 14.054], [9.451, 5.043, 17.09], [2.485, 2.628, 14.701], [4.149, 3.005, 15.098], [6.046, 6.622, 17.622], [7.734, 10.454, 18.359], [9.937, 3.204, 18.898], [8.992, 7.83, 14.016], [4.224, 9.493, 15.049], [9.357, 8.407, 17.005], [1.303, 3.686, 15.404], [4.35, 7.51, 11.865], [9.994, 0.144, 19.025], [5.319, 6.903, 16.107], [0.89, 5.085, 16.905], [4.391, 3.689, 17.753], [0.732, 6.848, 15.651], [6.882, 5.105, 17.737], [3.3, 7.767, 15.843], [8.855, 0.362, 13.723]]}, "structure_after_r2SCAN": {"cell_angstrom": [10.5, 10.5, 30.0], "elements": "O O Si Si Si O O O Si O O Si O O Si O Si O Si Si O O O O O Si O Si O O O O Si O Si Si O O Si O O O O Si O O O O O O Si O O Si O O O O O O Si O Si O Si Si O O O Si Si O O O O O O O Hf O O Hf O Hf O Hf Hf O Hf O Hf Hf O O Hf O O O Hf O O O O O O Hf O O Hf O O Hf O O Hf O Hf O Hf O Hf Hf Hf O Hf O Hf O O O Hf O O O O O O O O O Hf O O Hf O Ge O Ge Ge Ge O Ge O Ge O O O O O O O O O Pa O O O Pa O", "tags": "1110001110011001101110100001111000000010001001111010111100111110101110002211112111212211122112112221222112211121111121111221221112121211221111121111111111111111111111111", "positions_angstrom": [[6.008, 9.527, 11.043], [9.434, 0.771, 10.946], [0.852, 5.818, 11.282], [5.177, 0.056, 7.146], [10.236, 8.836, 7.531], [8.065, 0.122, 8.845], [2.628, 3.114, 12.916], [3.864, 0.553, 10.558], [7.745, 1.514, 14.215], [1.141, 4.42, 7.925], [4.697, 5.555, 5.965], [1.351, 2.888, 11.938], [5.46, 3.404, 12.459], [2.021, 5.082, 5.56], [1.091, 3.98, 6.359], [2.277, 6.118, 11.938], [5.822, 9.863, 14.58], [6.965, 6.523, 7.108], [9.062, 9.999, 9.991], [4.598, 4.293, 9.552], [0.992, 6.208, 9.706], [5.476, 10.496, 8.708], [7.814, 6.478, 9.523], [4.266, 1.364, 6.746], [8.49, 2.088, 7.116], [3.159, 6.142, 6.091], [2.283, 10.496, 5.775], [5.478, 0.354, 10.297], [0.558, 4.248, 11.57], [1.817, 2.226, 10.548], [5.386, 5.241, 10.612], [9.384, 10.019, 6.735], [2.674, 8.983, 6.289], [4.204, 9.258, 6.866], [2.622, 1.268, 6.759], [8.585, 3.684, 6.772], [8.774, 4.814, 7.952], [2.877, 6.382, 7.678], [2.999, 1.607, 9.668], [6.706, 0.15, 6.539], [2.934, 7.616, 5.407], [1.292, 8.655, 7.12], [0.261, 9.602, 12.331], [8.154, 0.487, 7.267], [1.854, 2.555, 6.18], [8.548, 8.859, 11.071], [3.11, 4.838, 9.737], [7.843, 2.62, 13.019], [6.401, 1.652, 10.809], [9.471, 7.399, 7.339], [6.855, 2.919, 11.772], [7.084, 4.106, 6.181], [6.867, 6.905, 11.808], [10.012, 0.558, 12.476], [7.584, 4.216, 11.038], [6.264, 8.72, 13.522], [10.009, 3.853, 5.926], [5.543, 4.683, 8.329], [6.285, 0.812, 13.994], [10.154, 6.68, 11.912], [6.965, 5.707, 10.695], [4.328, 5.741, 13.592], [3.45, 6.796, 12.752], [2.164, 1.002, 8.318], [5.924, 8.234, 12.023], [2.068, 5.464, 8.741], [0.447, 1.832, 12.771], [4.203, 2.713, 9.361], [7.823, 2.06, 15.766], [8.352, 6.4, 7.971], [6.032, 5.204, 6.855], [10.206, 9.215, 9.112], [9.456, 3.952, 22.826], [1.95, 10.813, 22.207], [4.625, 1.925, 20.749], [0.066, 1.768, 16.495], [9.502, 7.233, 19.182], [2.709, 7.69, 13.875], [3.392, 9.213, 22.656], [6.507, 9.766, 16.029], [4.569, 4.311, 20.006], [9.049, 9.31, 18.861], [10.034, 9.296, 24.471], [5.918, 4.397, 21.494], [1.98, 2.218, 24.132], [3.161, 2.176, 22.469], [5.911, 10.421, 17.806], [5.097, 6.384, 21.625], [6.118, 3.65, 16.781], [4.21, 3.995, 22.622], [8.767, 2.033, 22.622], [0.744, 0.814, 20.511], [5.159, 1.777, 17.741], [6.891, 5.369, 23.367], [5.952, 0.639, 21.579], [7.026, 8.389, 18.4], [9.847, 7.646, 22.585], [7.293, 8.359, 24.397], [6.018, 7.233, 23.446], [3.253, 8.812, 20.737], [9.961, 10.788, 22.331], [1.585, 4.168, 22.333], [2.061, 9.264, 24.286], [6.957, 2.586, 21.767], [6.541, 4.551, 15.036], [0.707, 7.539, 24.046], [1.804, 7.428, 22.347], [7.966, 9.446, 20.684], [6.186, 8.141, 20.465], [2.324, 5.723, 20.596], [1.973, 5.643, 24.355], [3.754, 2.607, 19.05], [4.219, 9.176, 17.666], [1.79, 9.698, 17.028], [8.974, 1.979, 17.66], [2.467, 0.787, 19.09], [8.8, 5.856, 22.587], [2.879, 6.122, 16.803], [0.855, 4.002, 20.351], [0.561, 9.26, 20.015], [0.772, 7.264, 20.449], [3.104, 5.789, 22.647], [0.592, 4.001, 24.027], [2.557, 1.388, 15.422], [8.463, 9.156, 22.992], [9.976, 2.036, 24.314], [2.674, 9.337, 18.908], [10.176, 5.581, 20.928], [5.581, 10.057, 19.859], [7.46, 10.949, 22.99], [3.505, 5.684, 18.849], [9.997, 5.827, 24.367], [10.094, 2.408, 21.005], [5.477, 9.004, 22.209], [7.567, 5.215, 20.595], [2.116, 4.062, 18.633], [4.022, 7.379, 23.707], [4.388, 0.637, 22.894], [0.614, 9.926, 14.81], [5.059, 7.007, 18.989], [8.564, 5.271, 18.818], [2.157, 2.463, 20.693], [7.606, 3.405, 18.137], [0.768, 10.886, 23.92], [7.484, 7.471, 21.987], [1.169, 0.534, 16.041], [1.927, 7.32, 18.749], [9.618, 8.26, 12.352], [10.103, 8.588, 15.388], [5.259, 4.332, 13.908], [9.468, 5.539, 16.859], [2.662, 2.938, 14.656], [4.334, 3.311, 15.041], [6.087, 7.165, 17.491], [7.772, 10.962, 18.217], [10.028, 3.855, 18.731], [9.121, 8.054, 14.032], [4.216, 9.731, 14.803], [9.376, 9.052, 16.877], [1.478, 4.064, 15.242], [4.388, 7.736, 11.852], [10.035, 0.713, 18.917], [5.177, 7.314, 16.055], [0.893, 5.394, 16.755], [4.464, 4.224, 17.648], [0.812, 7.332, 15.758], [6.921, 5.649, 17.579], [3.188, 8.196, 15.789], [8.912, 0.483, 13.693]]}, "run_times": ["melt and quench of 2 cells with the learned potential PET-MAD, 64 runs (169 atoms): 3,075 to 6,263 s each on 4 vCPUs (AMD EPYC, Intel Xeon).", "r²SCAN relaxation, 128 runs (169 atoms): 196 to 2,552 s each on 16 vCPUs (AMD EPYC, Intel Xeon).", "HSE06 single point, 4 runs (169 atoms): 433 to 587 s each on 16 vCPUs (AMD EPYC)."]}